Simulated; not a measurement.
{"formula": "SrMg3I8", "space_group": "R-3m", "property": "orbital make-up of the electronic states", "method": {"name": "r²SCAN+rVV10, with Löwdin's projections of the states", "program": "our DFT code", "known_error": "In our tests on 61 crystals, our DFT code and VASP agreed within 0.05 eV on a centre and 1 point on a share nine times in ten, but another choice of orbitals often changes a share by 10 to 60% of itself, and typically moves a centre by 0.1 eV, or by 0.3 for an early metal's d and 0.7 for a metal's p."}, "notes": ["Our DFT code projects the states on free atoms' orbitals, made orthogonal by Löwdin's method, and our own script averages over energy, so counts and shares are approximate.", "A shell's centre is the mean energy of the middle 80% of its filled states, over all its element's atoms, and its marks are the means around their 10% and 90% points. Its count includes its share of the bonds, so a formally empty shell has one too.", "Energies are from the valence-band top, and states are counted down to −17 eV. A shell may have gaps between its marks, so its centre is a mean and needn't be a level. Weight in a distant band can pull a mark far out, and the centre too.", "The shares of the highest filled and the lowest empty state are means over any states that are degenerate with them. Those within 0.3 eV can differ, since a flatter band nearby can outweigh that state.", "The empty d shell of Sr is projected on for the shares, and not for the counts.", "The d shell of Sr is wide enough to take in part of the neighbours' states, so its weight in the filled states can be too high.", "These states are calculated without spin–orbit coupling, which would split I 5p.", "The remaining notes are on the crystal's structure and ground state.", "The gap of a halide in r²SCAN+rVV10 is typically 25 to 35% too narrow, by our tests.", "With spin–orbit coupling a gap in r²SCAN+rVV10 is usually too narrow, so it needn't be nearer the real one than the gap without."], "caution": "Some of these results are doubtful; see the notes after them.", "values": {"filled_shells": {"I 5p": {"electrons_per_atom": 5.7, "centre_eV": -1.41, "lower_mark_eV": -2.9, "upper_mark_eV": -0.4}}, "shares_within_0.3_eV_of_the_valence_band_top_percent": {"I 5p": 98, "Sr 4d": 1, "the rest": 1}, "shares_within_0.3_eV_of_the_conduction_band_bottom_percent": {"I 5p": 13, "Sr 4d": 13, "the rest": 74}, "shares_of_the_highest_filled_state_percent": {"I 5p": 99, "the rest": 1}, "shares_of_the_lowest_empty_state_percent": {"I 5p": 13, "Sr 4d": 12, "the rest": 75}}, "structure": {"cell": {"a": 8.629, "c": 20.82}, "sites": [["Sr", "3a", 0, 0, 0], ["Mg", "9e", 0.5, 0, 0], ["I", "6c", 0, 0, 0.254], ["I", "18h", 0.154, 0.846, 0.5842]], "relaxed_in": "r²SCAN+rVV10", "starting_structure": "a calculated one from the Alexandria database"}, "ground_state": {"method": "r²SCAN+rVV10", "program": "our DFT code", "energy_above_hull_meV_per_atom": 36, "magnetic_order": "none"}, "notes_on_the_results": {"notes": ["The rest of the states lies in shells that aren't named, such as most elements' outer s, or in no orbital, as between the atoms. At the conduction-band bottom it is so large that the named shells are a poor description. Most metals' empty p shells aren't projected on, so their neighbours' counts and shares take in part of that weight.", "The remaining notes are on the crystal's structure and ground state.", "The crystal's relaxation began in space group C2/m with 12 atoms in the primitive cell, and ended within 0.03 Å of the higher symmetry of space group R-3m."]}, "run_times": {"this_property": ["Our DFT code, r²SCAN+rVV10 single point with density of states, 2 runs (12 atoms, 4×4×4 k-mesh, 8×8×8 k-mesh for the density of states): 67 to 70 s each on 16 vCPUs (Intel Xeon).", "Of these, the runs added for the analysis of the shells (methods run: r²SCAN+rVV10) used 18 vCPU-minutes.", "Of these, the runs added for the analysis of the band edges (methods run: r²SCAN+rVV10) used 19 vCPU-minutes.", "A calculation may also rest on runs that weren't added for it."]}}